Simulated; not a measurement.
{"formula": "MgMnGe", "space_group": "P4/nmm", "property": "Bader charges", "method": {"name": "r²SCAN, with Bader's analysis of the density", "program": "our DFT code", "known_error": "In our tests on over 100 crystals, our DFT code's and VASP's mean charges of an element differed by 0.01 e in the median, and by about 0.3 e at most, in perchlorates, where our DFT code's match a calculation with all the electrons."}, "notes": ["A Bader charge is not an oxidation state: in a salt it's usually smaller, and in an alloy it also counts how the atoms share the space.", "Our own script averages the atoms' charges, and gives any maximum of the density on a bond between two like atoms of a non-metal or metalloid to those atoms.", "Electrons between the atoms, as in an electride, count as an atom's unless the density has a maximum there.", "The remaining notes are on the crystal's structure and ground state.", "r²SCAN can give a metal moments that are too large, or that the real one lacks, and can choose the wrong order.", "r²SCAN's large moments on Mn made several metals' volumes over 5% too large in our tests."], "values": {"mean_charges_e": {"Mg": 1.58, "Mn": 0.28, "Ge": -1.86}, "mean_basin_volumes_Å3": {"Mg": 6.7, "Mn": 14.6, "Ge": 31.4}}, "structure": {"origin_choice": 2, "cell": {"a": 4.012, "c": 6.538}, "sites": [["Mg", "2c", 0.25, 0.25, 0.3377], ["Mn", "2a", 0.75, 0.25, 0], ["Ge", "2c", 0.25, 0.25, 0.7557]], "relaxed_in": "r²SCAN", "starting_structure": "a measured one from the Crystallography Open Database"}, "ground_state": {"method": "r²SCAN", "program": "our DFT code", "energy_above_hull_meV_per_atom": 0, "magnetic_order": "antiferromagnetic"}, "run_times": {"this_property": ["Our DFT code, r²SCAN single point with Bader charges (6 atoms, 810 k-points, spin-polarised): 27 s on 4 vCPUs (AMD EPYC)."]}}